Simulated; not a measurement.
{"formula": "Li2CdUSe4", "space_group": "P2/m", "property": "refractive index and optical absorption", "method": {"name": "r²SCAN by independent particles, moved to HSE06's gap, without excitons, local fields, phonons or spin–orbit coupling", "program": "dft", "known_error": "We have no test on magnets, and in our tests on 54 other crystals with direct gaps over 1.2 eV, it missed the refractive index measured below the gap by 3% on average."}, "notes": ["Spin–orbit coupling, which is left out, splits a partly filled f shell, and may change the gap and this spectrum markedly.", "The onsets share the error of HSE06's gap. We have no test on such magnets, and in our tests on four magnetic dioxides of actinides HSE06 missed the measured gap by 0.3 eV on average.", "Coordinates of k are in the reciprocal axes of the conventional cell.", "The remaining notes are on the crystal's structure and ground state.", "A partly filled 5f shell has several states in r²SCAN, and a calculation can end in one that is up to 0.1 eV per atom above the lowest, with another gap and another ranking of the magnetic orders.", "The ground state's moments on uranium are the spins alone, without the orbital moments that spin–orbit coupling brings. The real moments on uranium, and their order, may be quite different, or they may vanish.", "r²SCAN puts the filled 5f levels of uranium too high and the empty ones too low, so the real gap may be much wider than r²SCAN's.", "r²SCAN can choose the wrong magnetic order, or give one to a crystal that really has none."], "caution": "Some of these results are doubtful; see the notes after them.", "values": {"refractive_index_at_long_wavelengths": 2.5, "electronic_permittivity": 6.27, "refractive_index_at_589_nm": 2.7, "refractive_index_at_589_nm_by_polarisation": {"at 34° from c": 2.53, "at 15° from a": 2.73, "along b": 2.84}, "birefringence_at_long_wavelengths": 0.18, "birefringence_at_589_nm": 0.314, "abbe_number": null, "onset_of_direct_absorption_at_1_per_μm_eV": 2.45, "onset_above_band_gap_eV": 0.32, "onset_of_direct_absorption_at_10_per_μm_eV": 2.82, "direct_absorption_at_589_nm_per_μm": 0, "efficiency_of_an_ideal_solar_cell_0.5_μm_thick_by_direct_absorption_percent": 12.8}, "structure": {"cell": {"a": 6.858, "b": 4.093, "c": 6.909, "beta": 109.52}, "sites": [["Li", "1a", 0, 0, 0], ["Li", "1e", 0.5, 0.5, 0], ["Cd", "1f", 0, 0.5, 0.5], ["U", "1g", 0.5, 0, 0.5], ["Se", "2m", 0.2475, 0, 0.7458], ["Se", "2n", 0.2542, 0.5, 0.2402]], "relaxed_in": "r²SCAN", "starting_structure": "a calculated one from the Alexandria database"}, "ground_state": {"method": "r²SCAN", "program": "dft", "energy_above_hull_meV_per_atom": 35, "magnetic_order": "ferromagnetic", "kind_of_order_is_decided_in_this_method": false}, "notes_on_the_results": {"notes": ["Every transition is moved up by 1.54 eV, which makes the least direct gap 2.17 eV, as in HSE06. The band gap in HSE06 is 2.12 eV, and without phonons nothing is absorbed between the two.", "The transition across r²SCAN's least direct gap, at the zone-boundary point k = (0.5, 0, −0.5), is forbidden or nearly so: its Kane energy 2|p|²/m is under 0.01 eV. The first transition at that point whose mean Kane energy is 1 eV or more lies 2.69 eV higher.", "Some polarisation reaches 1 per μm at 2.37 eV, and at 2.54 eV all of them do, a spread of 0.18 eV. The first polarisation lies along b and the last perpendicular to the ab plane, 90° apart.", "Up to 9 eV, the mean ε₂, smoothed by 0.1 eV, has peaks of 3.1 at 3.0 eV, 7.8 at 5.7 eV and 9.2 at 8.0 eV.", "The mean index rises by 0.2611 from 656 to 486 nm, for an Abbe number of 6.5, which doesn't count, since the crystal absorbs at or near those wavelengths.", "Sunlight (AM1.5G) offers 12.0 mA/cm² above the band gap of 2.12 eV, of which a film 500 nm thick on a mirror, with no reflection at its front, absorbs 7.6. With only the radiative loss of a perfect absorber with that gap, a film's efficiency would be 12.8%. That is as uncertain as the absorption near the edge.", "The shift exceeds the gap that it corrects, so the strength of the absorption near the edge is uncertain. Where that absorption is strong, the index is uncertain too, even at long wavelengths. In a magnet one shift for all transitions is crude, and those within an ion's own shell, which colour many such crystals, are missing. With uranium, spin–orbit coupling could lower the edge by anything from almost nothing to about 1.2 eV, and no value from this spectrum is corrected for that. If p, d or f levels of uranium form a band edge, spin–orbit coupling mixes them, which can brighten a weak or forbidden transition, though not one that parity forbids, and can shrink the spread between polarisations. r²SCAN misplaces the f levels of uranium, so the transitions from or to them are unreliable.", "The remaining notes are on the crystal's structure and ground state.", "The magnetic order is undecided, since the states that were compared may fill their orbitals differently.", "The gap depends on the magnetic order: on the k-points of the final runs in r²SCAN, an order with opposed spins at +15.1 meV per U has a gap about 0.3 eV wider than the given order's."]}, "run_times": {"this_property": ["HSE06 single point with band energies, 3 runs (8 atoms, 45 k-points, spin-polarised): from 3.0 min (bands at 2 k-points) to 18 min (bands at 8 k-points) on 16 vCPUs (Intel Xeon), summing to 24 min.", "PBEsol+U single point, 3 runs (8 atoms, 18 k-points, spin-polarised): 12 to 67 s each on 4 vCPUs (Intel Xeon), summing to 1.8 min.", "PBEsol+U search for the lowest filling of the orbitals (8 atoms, 18 k-points, spin-polarised, light settings): 3.6 min on 4 vCPUs (Intel Xeon).", "r²SCAN single point with independent-particle optics, 2 runs (8 atoms, 240 k-points, spin-polarised): 4.2 min (1 k-point for the optics, 25 empty bands) and 7.1 min (47 empty bands, k·p interpolation between the k-points) on 16 vCPUs (Intel Xeon).", "Together these used 9.9 vCPU-hours."]}}